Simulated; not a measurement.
{"formula": "La8RuAu2", "space_group": "C2/m", "property": "electric field gradients and quadrupole couplings", "method": {"name": "r²SCAN", "program": "dft", "known_error": "These runs use's own PAW data, which differ from the ground state's."}, "notes": ["The gradients are for atoms at rest. Vzz is the tensor's principal value of largest size. A coupling is the size of eQVzz/h, for the isotope's tabulated quadrupole moment Q (Stone, IAEA, INDC(NDS)-0833, 2021). A site's number counts its element's sites in the structure's order.", "Spin–orbit coupling is left out, which can move the gradients at and beside Au. In our tests it moved some heavy elements' by next to nothing, and Bi's in Bi₂Se₃ by over half."], "caution": "Some of these results are doubtful; see the notes after them.", "values": {"sites": {"La1": {"Vzz_1e21_V_per_m2": 11.2, "asymmetry": 0.46, "isotope": "139La", "quadrupole_coupling_size_MHz": 55.9, "highest_NQR_line_MHz": 11.7}, "La2": {"Vzz_1e21_V_per_m2": -6.47, "asymmetry": 0.33, "isotope": "139La", "quadrupole_coupling_size_MHz": 32.2, "highest_NQR_line_MHz": 6.83}, "La3": {"Vzz_1e21_V_per_m2": 4.18, "asymmetry": 0.89, "isotope": "139La", "quadrupole_coupling_size_MHz": 20.8, "highest_NQR_line_MHz": 4.08}, "La4": {"Vzz_1e21_V_per_m2": -6.53, "asymmetry": 0.67, "isotope": "139La", "quadrupole_coupling_size_MHz": 32.5, "highest_NQR_line_MHz": 6.64}, "Ru": {"Vzz_1e21_V_per_m2": 13.4, "asymmetry": 0.78, "isotope": "101Ru", "quadrupole_coupling_size_MHz": 149, "highest_NQR_line_MHz": 40.8}, "Au": {"Vzz_1e21_V_per_m2": 16.3, "asymmetry": 0.15, "Vzz_axis": "at 54° to its shortest bond (to La)", "isotope": "197Au", "quadrupole_coupling_size_MHz": 216, "highest_NQR_line_MHz": 108}}}, "structure": {"cell": {"a": 18.688, "b": 4.865, "c": 7.558, "beta": 91.53}, "sites": [["La", "4i", 0.0904, 0, 0.4737], ["La", "4i", 0.1444, 0, 0.9931], ["La", "4i", 0.2827, 0, 0.6719], ["La", "4i", 0.4875, 0, 0.2245], ["Ru", "2a", 0, 0, 0], ["Au", "4i", 0.3183, 0, 0.2678]], "relaxed_in": "r²SCAN", "starting_structure": "a calculated one from the Alexandria database"}, "ground_state": {"method": "r²SCAN", "program": "dft", "energy_above_hull_meV_per_atom": 53, "magnetic_order": "none"}, "notes_on_the_results": {"notes": ["By Löwdin's projections in the DFT code, Au's d orbitals hold 9.53 electrons, and dxy + dx²−y² − (dxz + dyz)/2 − dz² is 0.00, with z along the axis of Vzz. These counts move charge from anions to cations, so they compare only between sites with like neighbours, and to about 0.03 electron. A positive imbalance makes Vzz more positive, but uneven p orbitals, which aren't counted, often outweigh it.", "The gradient at Au is less sure than the known error says. Those of linear gold(I) were 11 to 38% too small, and those of square-planar gold(III) up to 1.9 mm/s off, most of all where the measured one is near zero.", "At La1, La2, La3, La4 and Ru, a coarser mesh of k-points may change the gradient by up to a quarter, or by 0.04 × 10²¹ V/m² where it is small.", "Where the asymmetry is near 1, Vzz's sign and axis say little."]}, "run_times": {"this_property": ["r²SCAN single point with electric field gradients (11 atoms, 588 k-points): 3.4 min on 4 vCPUs (Intel Xeon).", "r²SCAN single point with electric field gradients on a coarser k-mesh as a check (11 atoms, 288 k-points): 66 s on 4 vCPUs (Intel Xeon).", "r²SCAN single point (11 atoms, 288 k-points): 29 s on 16 vCPUs (AMD EPYC).", "Together these used 26 vCPU-minutes."]}}